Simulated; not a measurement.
{"formula": "Y2Pd4InAl", "space_group": "P-3m1", "property": "Bader charges", "method": {"name": "r²SCAN, with Bader's analysis of the density", "program": "our DFT code", "known_error": "In our tests on over 100 crystals, our DFT code's and VASP's mean charges of an element differed by 0.01 e in the median, and by about 0.3 e at most, in perchlorates, where our DFT code's match a calculation with all the electrons."}, "notes": ["Sites are numbered by element in the order of the structure's list, and are given only where an element's atoms differ by 0.05 e or more.", "A Bader charge is not an oxidation state: in a salt it's usually smaller, and in an alloy it also counts how the atoms share the space.", "Our own script averages the atoms' charges, and gives any maximum of the density on a bond between two like atoms of a non-metal or metalloid to those atoms.", "Electrons between the atoms, as in an electride, count as an atom's unless the density has a maximum there."], "values": {"mean_charges_e": {"Y": 1.77, "Pd": -1.28, "In": 0.31, "Al": 1.26}, "charges_of_unlike_sites_e": {"Pd1": -1.51, "Pd2": -1.04}, "mean_basin_volumes_Å3": {"Y": 15.2, "Pd": 23.5, "In": 19.7, "Al": 11.9}}, "structure": {"cell": {"a": 4.455, "c": 9.07}, "sites": [["Y", "2d", "1/3", "2/3", 0.2537], ["Pd", "2d", "1/3", "2/3", 0.5762], ["Pd", "2d", "1/3", "2/3", 0.9101], ["In", "1a", 0, 0, 0], ["Al", "1b", 0, 0, 0.5]], "relaxed_in": "r²SCAN", "starting_structure": "a calculated one from the Open Quantum Materials Database"}, "ground_state": {"method": "r²SCAN", "program": "our DFT code", "energy_above_hull_meV_per_atom": 33, "magnetic_order": "none"}, "run_times": {"this_property": ["Our DFT code, r²SCAN single point with Bader charges (8 atoms, 726 k-points): 26 s on 4 vCPUs (AMD EPYC)."]}}